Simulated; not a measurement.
{"film": "amorphous In–Ga oxide (In:Ga = 1:1)", "defect": "one added H", "series": "Added H atoms in amorphous In–Ga oxide (In:Ga = 1:1), from site to site", "method": "Plane-wave PAW DFT in our DFT code, at the one k-point (¼, ¼, ¼) and at the film's own fixed lattice. r²SCAN found the structures, with the middle of a smooth cutoff at 330 eV in the searches and then at 540 eV. HSE06, DD-PBE0 and HISS are single points at those structures, at 510 eV. DD-PBE0 has 1/ε∞ = 0.275 of exact exchange, by the film's calculated ε∞, and HISS is a double range-separated hybrid. An even number of electrons was relaxed without spin, and then tested for a lower magnetic state in r²SCAN, but in the hybrids only at saddles with a narrow gap. \"HSE06, relaxed\" is no single point, but has each structure converged again in HSE06. At each charge DFT relaxed starting structures about the site, and for a full shell that stayed there a learned potential proposed more. The lowest form at the site was taken, which needn't be the lowest in the cell. Where hops were searched, it then settled, step by step, into any lower minimum that it reaches with its electrons kept, either over less than 0.2 eV or, if that minimum is no hop away, by a way no higher than its lowest hop. Values are for the settled form unless they say otherwise. H was searched throughout one sphere, of radius 3.5 Å about an O, so its forms lie at different places. At +1 it's a hydroxyl. At −1 it was searched as H⁻ on metal, and separately as a hydroxyl beside two electrons that metals trap within 4.2 Å of the H, and a level takes the lower of those in each method unless it says otherwise. That second search mostly began by drawing two metals together as the O between them made way. It had no learned potential, hops or settling, so how fast its form arises is unknown, and charge 0 wasn't started from it. A hop moves an O or H by over 1.5 Å to another site, or changes what an H is bonded to. It keeps any trapped electrons at every minimum and saddle on its way, and in r²SCAN has a barrier back of at least 0.15 eV. Its barrier is r²SCAN's highest saddle over the start, with no zero-point energy or correction for images. Where it has several, those within 0.1 eV of that one were tested too, and some lower ones, as where its prefactor is large. Its rate adds the waiting time over any of them that lengthens the wait by a quarter or more in some method. An untested one may still be the slowest. A rate is along that one way, and counts no time in any minimum but the start. A hop's end may fall further. A single hop may be undone, so these aren't the activation energies of diffusion. Climbing-image nudged elastic bands (NEBs) ran towards the likeliest neighbouring minima. A saddle was sought at each hump, and any that converged was relaxed down both sides, until saddles, or NEBs with no hump, joined the two ends, or a few rounds had run. The lowest hops found are given, with each sort of end in turn. Rates are from harmonic transition-state theory with quantum modes and no thermal expansion, times Skodje and Truhlar's tunnelling factor for a parabolic barrier. A prefactor is one saddle's rate divided by exp(−barrier/kT), so it includes the zero-point energy, which the barrier leaves out. Every method's rate has r²SCAN's prefactor, in which any other mode within 15 cm⁻¹ of zero counts as 15. The modes are the whole cell's, at the lower cutoff. Structures and charges are r²SCAN's. In, Ga and Zn count as bonded to O within 2.65, 2.35 and 2.5 Å, and to H within 2.45, 2.2 and 2.25. A bond to O is broken or made if it passes that by 0.15 Å on both sides. Coordinates are in Å from the O, the vacant site, the H or the middle of two H.", "film's_making": "The film is modelled by 8 cubic, periodic and stoichiometric cells of 180 atoms, with no surface and no hydrogen of their own. A learned potential cooled each from a melt, at 10 K/ps from 1,900 to 700 K, at no pressure. r²SCAN relaxed the cells to zero pressure, though a cube keeps a shear stress of about 1 GPa, and aged them: it put a vacancy (neutral, and +2) or a proton at each O, or a hydride beside each metal atom, relaxed, undid that and relaxed again, and kept any form that was over 0.04 eV lower with no O–O or metal–metal bond. A wider search can still find lower ones. A sputtered or ALD film isn't made so, and its structure may differ.", "known_errors": "At 34 sites r²SCAN's search was repeated with twice the effort and another seed. Of their 50 lowest barriers, 37 stayed within 0.05 eV. The rest moved by a median of 24%, and three several-fold, mostly as the defect began in another form. At the full cutoff and with opposite finite differences, 12 hops' r²SCAN prefactors moved by 0.08 of a decade (root mean square; 20%), but the harmonic approximation itself wasn't tested. Converged again in cells eight times as large, in r²SCAN at the lower cutoff, 61 barriers moved by 0.10 eV (root mean square; 12% of their mean), and most where the defect rearranges the film widely. Nine more had saddles whose filled level lay over r²SCAN's conduction edge or within 0.3 eV of it, and at least four of those ionised. Even with their electrons kept at the defect, the nine fell by 25% on average (17% in HSE06 at those structures), and two by over 75%. At the same structures, 31 r²SCAN barriers differed in VASP by 0.05 eV (root mean square; 6%). Against the RPA at the same structures, 36 barriers of defects with H were on average 12% lower in r²SCAN, and 7 to 8% in HSE06 and DD-PBE0, while HISS's scattered by 12%. For 24 of bare vacancies, the root mean square difference was 5% in HSE06 and DD-PBE0, 10% in r²SCAN and 14% in HISS. ", "lab_check": "We found no measurement of single hops in a film, or of H⁻'s, so only H⁺'s long-range diffusion was tested. For H⁺ in crystalline In₂O₃, HSE06's diffusivity at 450 °C was 6 times the measured one, within our bar of 30 times, but its activation energy was 44% (0.21 eV) too high, which misses our bar of 25%. In amorphous InGaZnO₄, HSE06's diffusivity (a geometric mean of eight cells) was off from four measured ones by a factor of 12 (from the logarithms' root mean square), within the bar of 30, being about 12 times too low at 100 °C and 19 times too high at 400. Its activation energy was 54% (0.44 eV) over the slope through those four, which misses the bar of 25%, and the other methods' were 46 to 68% over. The search was widened after the first comparison, in which HSE06 had a factor of 14 and 61%. The four are from one study, by way of a later paper's figure, of films rich in H whose ratio we took to be 1:1:1, and don't lie on one line: deuterium's slope up to 200 °C is 0.89 eV, and H's from 300 °C is 1.29. In crystalline ZnO, where we set no bar as measured slopes disagree, HSE06's diffusivity at 300 °C was about 85 times two measured ones, which traps may lower. Models of films' anneals and transistors' drift that were built on like calculations have missed their tests against measurements.", "cell": {"atoms": "In36 Ga36 O108", "side_Å": 13.2, "film's_density_g/cm³": 6.02}, "site": "cell 3, site 149, an O that was chosen at random, apart from its cell's others", "charges": [{"charge": "+1", "start": {"hydrogen_is": "a hydroxyl", "hydrogen": [{"nearest_O_Å": 1.038, "next_O_Å": 1.46, "between_those_O_Å": 2.49, "nearest_O's_metals": "Ga at 1.86 Å (4 O), In at 2.14 Å (5 O)", "Bader_charge_e": 0.64}]}, "search": "32 relaxations at neighbouring places, 44 NEBs and 46 saddles", "hops": [{"hop": "the proton moves to another O", "saddles_on_the_way": 3, "H_moves_Å": [2.44], "film's_change": {"furthest_move": "In by 1.29 Å", "move_over_0.5_Å": "2 In and 1 Ga", "bonds_broken": "2 In–O and 1 Ga–O", "bonds_made": "4 In–O and 1 Ga–O"}, "saddle": {"its_unstable_mode_moves_most": "H", "hydrogen": [{"nearest_O_Å": 1.235, "next_O_Å": 1.25, "between_those_O_Å": 2.48, "nearest_O's_metals": "Ga at 1.91 Å (4 O), In at 2.20 Å (6 O), In at 2.44 Å (6 O)", "Bader_charge_e": 0.61}], "atoms_within_3.5_Å_of_the_moving_H_xyz": "H 0.00 0.00 0.00; O -1.18 0.35 -0.07; O 1.13 -0.52 0.18; Ga -2.09 -1.27 -0.52; O -0.73 -1.85 -1.63; In -1.32 -0.18 2.31; Ga 1.62 -0.75 1.98; In 1.33 -1.61 -1.78; O 0.00 1.46 2.40; In -1.56 1.99 -1.48; O -2.02 -1.90 1.24; O 0.52 2.85 -1.39; O 0.31 -1.71 2.80; O -0.70 0.93 -3.11", "imaginary_wavenumber_cm⁻¹": 1055}, "end": {"hydrogen_is": "a hydroxyl", "hydrogen": [{"nearest_O_Å": 0.991, "next_O_Å": 1.91, "between_those_O_Å": 2.87, "nearest_O's_metals": "Ga at 1.95 Å (4 O), In at 2.22 Å (6 O), In at 2.56 Å (6 O)", "Bader_charge_e": 0.61}]}, "end_over_the_start_eV": {"r²SCAN": 0.03, "HSE06": 0.06, "DD-PBE0": 0.05, "HISS": 0.04, "HSE06, relaxed": 0.05}, "barrier_eV": {"r²SCAN": 0.28, "HSE06": 0.36, "DD-PBE0": 0.37, "HISS": 0.43, "HSE06, relaxed": 0.35}, "barrier's_range_across_methods": {"eV": 0.14, "percent_of_their_mean": 40}, "zero-point_change_eV": -0.1, "other_saddles_that_slow_it": [{"over_r²SCAN's_highest_eV": {"r²SCAN": -0.1, "HSE06": -0.12, "DD-PBE0": -0.13, "HISS": -0.12}, "imaginary_wavenumber_cm⁻¹": 50, "zero-point_change_eV": 0.0, "prefactor_THz": {"100 °C": 0.46, "250 °C": 0.49, "400 °C": 0.51}}], "rates": {"100 °C": {"prefactor_THz": 200.0, "log10_of_the_rate_per_second": {"r²SCAN": 9.1, "HSE06": 8.4, "DD-PBE0": 8.3, "HISS": 7.4, "HSE06, relaxed": 8.5}, "range_in_decades": 1.7, "H's_rate_over_D's": 1.0}, "250 °C": {"prefactor_THz": 66.0, "log10_of_the_rate_per_second": {"r²SCAN": 9.8, "HSE06": 9.3, "DD-PBE0": 9.3, "HISS": 8.6, "HSE06, relaxed": 9.4}, "range_in_decades": 1.2, "H's_rate_over_D's": 1.0}, "400 °C": {"prefactor_THz": 40.0, "log10_of_the_rate_per_second": {"r²SCAN": 10.3, "HSE06": 9.9, "DD-PBE0": 9.8, "HISS": 9.3, "HSE06, relaxed": 9.9}, "range_in_decades": 0.9, "H's_rate_over_D's": 1.0}}, "notes": ["Its rates, and H's over D's (in r²SCAN), count the other saddle given too, while the barrier and the prefactor beside them are those of r²SCAN's highest alone. A height over it is from single points at both saddles, as the search left them, with spin tested only at a narrow gap. Relaxed HSE06 takes HSE06's."]}, {"hop": "the proton moves to another O", "saddles_on_the_way": 3, "at_the_highest": "H turns on its O", "H_moves_Å": [1.98], "film's_change": {"furthest_move": "In by 1.28 Å", "move_over_0.5_Å": "1 In and 2 Ga", "bonds_broken": "1 In–O and 3 Ga–O", "bonds_made": "3 In–O and 3 Ga–O"}, "saddle": {"its_unstable_mode_moves_most": "H", "hydrogen": [{"nearest_O_Å": 0.969, "next_O_Å": 2.18, "between_those_O_Å": 2.65, "nearest_O's_metals": "In at 2.16 Å (5 O), In at 2.33 Å (6 O), In at 2.39 Å (5 O)", "Bader_charge_e": 0.58}], "atoms_within_3.5_Å_of_the_moving_H_xyz": "H 0.00 0.00 0.00; O 0.59 0.42 0.64; O -0.82 -1.80 0.92; O -0.08 -1.21 -1.85; In 1.40 -1.76 0.79; In -0.54 2.21 1.08; O -1.79 1.74 -0.58; In -1.08 0.55 -2.35; O 1.01 1.51 -2.10; Ga 2.48 0.37 -1.58; O 2.83 -1.10 -0.51; In -1.06 -2.84 -0.94; O 2.78 1.81 -0.25; In 2.51 1.32 1.74; Ga -0.62 -1.95 2.74", "imaginary_wavenumber_cm⁻¹": 407}, "end": {"hydrogen_is": "a hydroxyl", "hydrogen": [{"nearest_O_Å": 0.978, "next_O_Å": 1.85, "between_those_O_Å": 2.81, "nearest_O's_metals": "In at 2.17 Å (5 O), In at 2.24 Å (5 O), In at 2.31 Å (6 O)", "Bader_charge_e": 0.58}]}, "end_over_the_start_eV": {"r²SCAN": 0.28, "HSE06": 0.33, "DD-PBE0": 0.32, "HISS": 0.33, "HSE06, relaxed": 0.32}, "barrier_eV": {"r²SCAN": 0.44, "HSE06": 0.47, "DD-PBE0": 0.46, "HISS": 0.41, "HSE06, relaxed": 0.46}, "barrier's_range_across_methods": {"eV": 0.06, "percent_of_their_mean": 13}, "zero-point_change_eV": 0.0, "rates": {"100 °C": {"prefactor_THz": 9.7, "log10_of_the_rate_per_second": {"r²SCAN": 7.0, "HSE06": 6.6, "DD-PBE0": 6.8, "HISS": 7.4, "HSE06, relaxed": 6.7}, "range_in_decades": 0.8, "H's_rate_over_D's": 1.0}, "250 °C": {"prefactor_THz": 13.0, "log10_of_the_rate_per_second": {"r²SCAN": 8.8, "HSE06": 8.6, "DD-PBE0": 8.7, "HISS": 9.1, "HSE06, relaxed": 8.6}, "range_in_decades": 0.6, "H's_rate_over_D's": 1.1}, "400 °C": {"prefactor_THz": 15.0, "log10_of_the_rate_per_second": {"r²SCAN": 9.9, "HSE06": 9.7, "DD-PBE0": 9.8, "HISS": 10.1, "HSE06, relaxed": 9.7}, "range_in_decades": 0.4, "H's_rate_over_D's": 1.1}}}, {"hop": "the proton moves to another O", "saddles_on_the_way": 3, "H_moves_Å": [2.66], "film's_change": {"furthest_move": "In by 1.20 Å", "move_over_0.5_Å": "2 In and 1 Ga", "bonds_broken": "2 In–O and 1 Ga–O", "bonds_made": "4 In–O and 1 Ga–O"}, "saddle": {"its_unstable_mode_moves_most": "H", "hydrogen": [{"nearest_O_Å": 1.169, "next_O_Å": 1.31, "between_those_O_Å": 2.47, "nearest_O's_metals": "Ga at 1.89 Å (4 O), Ga at 1.90 Å (4 O), In at 2.60 Å (6 O)", "Bader_charge_e": 0.61}], "atoms_within_3.5_Å_of_the_moving_H_xyz": "H 0.00 0.00 0.00; O -0.22 -0.58 0.99; O 0.37 0.43 -1.19; O -0.33 2.12 0.77; Ga 1.53 -0.82 1.66; Ga -1.13 -2.11 0.31; O 2.37 -0.87 -0.07; In 0.89 -1.79 -1.56; In -1.05 2.02 -1.24; O -1.30 -1.80 -1.49; In 2.36 1.19 -0.91; O -2.85 0.36 0.78; In -1.61 1.23 2.23; O 0.46 -3.11 0.09", "imaginary_wavenumber_cm⁻¹": 726}, "end": {"hydrogen_is": "a hydroxyl", "hydrogen": [{"nearest_O_Å": 1.011, "next_O_Å": 1.58, "between_those_O_Å": 2.54, "nearest_O's_metals": "Ga at 1.90 Å (4 O), Ga at 1.91 Å (4 O)", "Bader_charge_e": 0.64}]}, "end_over_the_start_eV": {"r²SCAN": 0.32, "HSE06": 0.32, "DD-PBE0": 0.32, "HISS": 0.3, "HSE06, relaxed": 0.31}, "barrier_eV": {"r²SCAN": 0.56, "HSE06": 0.59, "DD-PBE0": 0.59, "HISS": 0.63, "HSE06, relaxed": 0.57}, "barrier's_range_across_methods": {"eV": 0.07, "percent_of_their_mean": 12}, "zero-point_change_eV": -0.07, "rates": {"100 °C": {"prefactor_THz": 29.0, "log10_of_the_rate_per_second": {"r²SCAN": 5.9, "HSE06": 5.5, "DD-PBE0": 5.4, "HISS": 5.0, "HSE06, relaxed": 5.7}, "range_in_decades": 1.0, "H's_rate_over_D's": 2.7}, "250 °C": {"prefactor_THz": 15.0, "log10_of_the_rate_per_second": {"r²SCAN": 7.8, "HSE06": 7.5, "DD-PBE0": 7.4, "HISS": 7.1, "HSE06, relaxed": 7.6}, "range_in_decades": 0.7, "H's_rate_over_D's": 2.0}, "400 °C": {"prefactor_THz": 11.0, "log10_of_the_rate_per_second": {"r²SCAN": 8.9, "HSE06": 8.6, "DD-PBE0": 8.6, "HISS": 8.3, "HSE06, relaxed": 8.7}, "range_in_decades": 0.5, "H's_rate_over_D's": 1.7}}}], "notes": ["It also shifts to and from a neighbouring place, over less than 0.2 eV and with too low a barrier back to count as a hop."]}, {"charge": "−1", "start": {"hydrogen_is": "H on metal", "hydrogen": [{"nearest_O_Å": 2.546, "its_metals": "In at 1.89 Å (4 O), In at 1.96 Å (5 O)", "Bader_charge_e": -0.47}]}, "search": "43 relaxations at neighbouring places, 15 NEBs and 23 saddles", "ionising": "It can give electrons to the conduction band, as it becomes a hydroxyl. In r²SCAN the lowest such way found has its top 1.25 eV over the start. That is only an upper bound, and has no rate, since the band lies well over its true edge at this k-point.", "hops": [{"hop": "H moves among the metals", "saddles_on_the_way": 1, "H_moves_Å": [3.89], "film's_change": {"furthest_move": "In by 1.35 Å", "move_over_0.5_Å": "3 In, 7 O and 1 Ga", "bonds_broken": "5 In–O and 3 Ga–O", "bonds_made": "6 In–O and 2 Ga–O"}, "saddle": {"its_unstable_mode_moves_most": "H", "hydrogen": [{"nearest_O_Å": 2.578, "its_metals": "In at 1.75 Å (5 O)", "Bader_charge_e": -0.34}], "atoms_within_3.5_Å_of_the_moving_H_xyz": "H 0.00 0.00 0.00; In -1.36 -0.04 -1.09; O -2.35 -0.81 0.70; O 0.37 1.32 -2.19; O 0.67 -0.04 2.67; O -0.49 2.76 0.44; O -0.75 -1.67 -2.31; Ga 2.28 0.52 1.94; O -0.21 -3.09 0.41; Ga 0.60 2.98 -1.05; Ga -1.78 -2.50 1.12; O 3.08 -0.87 1.09; O 2.28 2.22 1.16; Ga -0.48 1.33 3.15; Ga -0.08 -3.18 -1.45"}, "end": {"hydrogen_is": "H on metal", "hydrogen": [{"nearest_O_Å": 2.532, "its_metals": "In at 1.78 Å (5 O)", "Bader_charge_e": -0.4}]}, "end_over_the_start_eV": {"r²SCAN": 0.39, "HSE06": 0.34, "DD-PBE0": 0.31, "HISS": 0.18, "HSE06, relaxed": 0.32}, "barrier_eV": {"r²SCAN": 1.1, "HSE06": 1.05, "DD-PBE0": 1.04, "HISS": 1.02, "HSE06, relaxed": 1.04}, "barrier's_range_across_methods": {"eV": 0.08, "percent_of_their_mean": 8}, "notes": ["It has no rates, as the start or the saddle has another imaginary mode, or the saddle none."]}]}], "note_on_the_runs": "A run of rough relaxations has up to four, with the time of all and the steps of the longest.", "run_times": ["rough r²SCAN relaxations of a search, in our DFT code, 21 runs (181 atoms): 119 to 598 s each on 8 vCPUs (AMD EPYC, Intel Xeon).", "rough r²SCAN bands, with their saddles and descents, in our DFT code, 59 runs (181 atoms): 204 to 2,862 s each on 8 vCPUs (AMD EPYC).", "r²SCAN saddle search and single point, in our DFT code, 5 runs (181 atoms): 325 to 437 s each on 8 vCPUs (AMD EPYC).", "single points in HSE06, DD-PBE0, HISS, with the search for lower states, in our DFT code, 8 runs (181 atoms): 38 to 78 s each on one H200.", "HSE06 saddle search and single point, in our DFT code, 4 runs (181 atoms): 34 to 45 s each on one H200.", "r²SCAN relaxation and single point, in our DFT code, 4 runs (181 atoms): 261 to 318 s each on 8 vCPUs (AMD EPYC).", "HSE06 relaxation and single point, in our DFT code, 4 runs (181 atoms): 21 to 27 s each on one H200.", "the whole cell's rough r²SCAN force constants, by finite differences, in our DFT code, 6 runs (181 atoms): 192 to 242 s each on one H200.", "the whole cell's rough r²SCAN force constants, by finite differences, in our DFT code (181 atoms): 221 s on one H100.", "single points in r²SCAN, HSE06, DD-PBE0, HISS, with the search for lower states, in our DFT code, 2 runs (181 atoms): 51 to 56 s each on one H100."]}